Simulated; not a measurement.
{"formula": "Y2TiO5", "space_group": "Pnma", "property": "point defect", "of": {"defect": "Zr on Y's site", "site": ["Y", "4c", 0.1363, 0.25, 0.5563]}, "method": {"name": "r²SCAN supercell at one k-point, searched from several starting structures in PBEsol, corrected for its size, and set against HSE06's band edges", "program": "VASP 6.6.1, with our DFT code for the band edges and the permittivity, and pydefect 0.10.1 for the correction", "known_error": "Twenty donors' levels were 0.15 eV from measured ones on average, but the seven deeper than 0.1 eV were 0.4 off and the worst 1.4; formation energies were 0.5 eV off for Schottky and Frenkel pairs, nearly all in halides, and a like calculation of neutral oxygen vacancies was 0.8 eV off."}, "notes": ["Charges from +1 to −1 were calculated, in a supercell of 96 atoms whose images lie 10.3 Å apart. There, at one mean-value k-point, away from Γ, VASP relaxed nine defect structures with PBEsol, and then, with r²SCAN, the best at each charge that the defect held. A relaxation stops, often at its first step in the second functional, once it is predicted to gain under 4 meV more in the first or 8 meV in the second, and that gain is counted. One that runs out of steps may have up to 50 meV left. The size correction (after Kumagai and Oba) uses a static permittivity of 12.9 to 17.0 by axis. Of two sites it is on the one that is lowest at a charge of +1, by 0.14 eV in PBEsol. Its other charges were started only there, and on another site its levels may differ.", "Only the nearest neighbours are listed, so longer bonds may be left out. In such a compound of Ti, HSE06's gap may be too wide as well as too narrow, and the levels' depths err with it. The edges' error also passes into the formation energies of charged states, and of those with a shallow or localised carrier.", "The remaining notes are on the crystal's structure and ground state.", "In a wide-gap oxide of Ti, V, Nb, Ta, Mo or W, the gap in r²SCAN is typically 0 to 15% below the measured edge of absorption, by our tests."], "caution": "Some of these results are doubtful; see the notes after them.", "values": {"host_band_gap_eV": 5.19, "stable_charges": [1, 0], "further_charges_may_be_stable": true, "transition_levels": [{"charges": "+1/0", "above_valence_band_eV": 4.24, "below_conduction_band_eV": 0.94, "kind": "electron localised at the defect"}], "formation_energy_with_fermi_level_at_valence_band_top_eV": {"+1": -3.66, "0": 0.58}, "formation_energy_with_fermi_level_in_mid_gap_eV": -1.07, "growth_for_these_energies": {"favours_the_defect": "most", "chemical_potentials_from_elements_at_0_K_eV": {"Zr": -1.88, "Y": -2.75}, "in_equilibrium_with": ["solid TiO from the Materials Project", "solid Y₃Ti₄O₁₂ (structure by analogy)", "solid Y₂Zr₄O₁₁ from our own calculations"]}, "unpaired_electrons": {"+1": 0, "0": 1}, "capture_of_a_carrier": {"charge_before": 0, "captures": "hole", "zero_phonon_line_eV": 4.24, "relaxation_energy_eV": 0.94, "mean_phonon_energy_meV": 78, "huang_rhys_factor": 12.1, "classical_barrier_to_nonradiative_capture_eV": 2.9, "emission_peak_if_radiative_eV": 3.3, "emission_width_at_300_K_eV": 0.67}}, "structure": {"cell": {"a": 10.34, "b": 3.687, "c": 11.242}, "sites": [["Y", "4c", 0.1158, 0.25, 0.2232], ["Y", "4c", 0.1363, 0.25, 0.5563], ["Ti", "4c", 0.1735, 0.25, 0.8809], ["O", "4c", 0.0063, 0.25, 0.846], ["O", "4c", 0.2248, 0.25, 0.0429], ["O", "4c", 0.256, 0.25, 0.7299], ["O", "4c", 0.2653, 0.25, 0.3836], ["O", "4c", 0.4944, 0.25, 0.1052]], "relaxed_in": "r²SCAN", "starting_structure": "a calculated one from the Materials Project"}, "ground_state": {"method": "r²SCAN", "program": "our DFT code", "energy_above_hull_meV_per_atom": 0, "magnetic_order": "none"}, "notes_on_the_results": {"notes": ["Aligned by the mean electrostatic potential, HSE06's valence-band top lies 0.74 eV below r²SCAN's, and its conduction-band bottom 0.60 eV above r²SCAN's, whose gap is 3.85 eV with the supercell's settings. Unless it is said below, a deep level stays put while those edges move, so its depth changes by that edge's shift.", "At the level (+1/0) the electron is localised on a single Ti (one with 5 O neighbours). Its energy is taken from the orbital that it fills, in the distorted cell with that orbital empty, since r²SCAN would spread it out, and moves with the conduction-band bottom from r²SCAN to HSE06. It isn't known whether the defect can turn negative, since no starting structure put a second electron into the first one's distortion.", "At a charge of +1, it has 7 O at 2.17 to 2.24 Å, where Y had 7 O at 2.31 to 2.36 Å. At a charge of 0 the defect has the localised electron. 86% of its orbital is on one Ti. The Ti's 5 bonds to O, of 1.78 to 1.98 Å, lengthen by between 0.03 and 0.10 Å.", "At a charge of 0 the defect can capture a hole from the valence-band top, which frees 4.24 eV. The atoms then move, by 1.5 amu^½ Å in mass-weighted distance, and give 0.94 eV to phonons, so the emission peaks at 3.30 eV. Of that relaxation, 0.30 eV is the correction for the cell's size, mostly for the ions' polarisation beyond it. The motion and its forces are only those within the cell. By the forces that set off that motion, the phonons' mean energy is 78 meV, and so the Huang–Rhys factor is 12. That makes the band 0.64 eV wide at half its height in the cold, and 0.67 eV at 300 K. The two states' parabolas cross 2.9 eV up, which is the classical barrier to capture without light. Any error in HSE06's gap passes into these energies. Stiff modes rule the phonons' mean energy, so the Huang–Rhys factor is a lower bound. The hole is taken from its band's edge, though by this method it first traps itself in this crystal, by 0.65 eV, which would lower the zero-phonon line by as much. In our tests in GaN, this method's emission peaks were 0.15 to 0.9 eV too low.", "Where Zr has a partly filled d or f shell, its levels are less sure, since r²SCAN misplaces such a shell. At a charge of −1 the extra electrons spread widely from each of the search's usual starting structures that settled in PBEsol, whose conduction band lies too low. So four distorted starting structures were relaxed again at a k-point where that band lies 0.20 eV higher. None gave a settled structure with those electrons localised in the gap. A DX centre isn't ruled out.", "By this method an electron also traps itself in the perfect crystal, by 0.62 eV, so no more than the rest of its depth binds it to the defect.", "O₂ is taken as no richer than at 1000 K and 1 bar, and all else is at 0 K. With the Fermi level less than 3.66 eV above the valence-band top its energy is below zero, so it would form until it had pushed the Fermi level back."]}, "run_times": {"this_property": ["Our DFT code, r²SCAN single point (32 atoms, 24 k-points): 18 s on 4 vCPUs (AMD EPYC).", "Our DFT code, HSE06 single point with band energies (32 atoms, 12 k-points, bands at 3 k-points): 1.8 min on 16 vCPUs (AMD EPYC).", "Our DFT code, r²SCAN single point with band energies (32 atoms, 48 k-points, bands at 4 k-points): 40 s on 4 vCPUs (AMD EPYC).", "Our DFT code, r²SCAN DFPT Γ-point phonons, permittivity and Born charges with their ground state (32 atoms, 24 k-points, further k-points of its own for the field's response): 83 s on 16 vCPUs (AMD EPYC).", "pydefect, finite-size charge corrections, 15 runs: 2 to 5 s each on 4 vCPUs, summing to 45 s.", "Its runs, timed or not, include those on the perfect crystal, and any on an element, but not those behind its hull of competing phases."]}}